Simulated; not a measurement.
{"formula": "Li6AuSn", "space_group": "R-3m", "property": "optical response and colour of a metal", "method": {"name": "r²SCAN", "program": "dft", "known_error": "In our tests on 21 metals, its reflectance near 633 nm missed the measured one by 4 percentage points in the median, but by 19 to 28 in copper, TiN and AuAl₂, and in an earlier test by 38 in VN."}, "notes": ["The spectrum is that of independent particles, without local fields or spin–orbit coupling. The free electrons' damping isn't calculated, but taken as 0.1 eV. The transitions between bands are smeared by 0.1 eV, and their lifetimes, which would smooth peaks and dips, are left out.", "A reflectance is a flat surface's at normal incidence, and the colour is that of its mirror reflection in daylight. They and ε are means over polarisations. The film is free-standing and has that mean ε, and the sunlight is AM1.5G. The sphere is far smaller than the wavelength, and a value for a range is a mean over photon energy. The dip is the lowest clear local minimum from 390 to 750 nm, and its place is only rough.", "The lowest plasmon is taken as the first energy at which ε₁ rises through zero with an ε₂ under 2, or under 5 if that zero is sharp. The strongest peak of energy loss can lie far higher. Over 8 eV ε₁ often grazes zero, so the plasmon can be many eV wide, and another zero could have counted. Its energy hasn't been tested against measurement."], "values": {"unscreened_plasma_energy_of_free_electrons_eV": 4.35, "least_unscreened_plasma_energy_over_polarisations_eV": 2.96, "polarisation_of_plasmon_and_onset": "across c", "lowest_plasmon_eV": 10.31, "interband_onset_eV": null, "reflectance_percent": {"450 nm": 46, "550 nm": 62, "633 nm": 66, "650 nm": 65}, "permittivity_at_633_nm": {"ε1": -10, "ε2": 17}, "dip_in_reflectance": {"wavelength_nm": 400, "reflectance_percent": 28}, "interband_ε2": {"0.5 eV": 42, "0.75 eV": 18, "1 eV": 13, "1.25 eV": 15, "1.5 eV": 22, "2 eV": 15, "3 eV": 4.2, "5 eV": 4.3}, "plasmonic_quality_−ε1/ε2_at_633_nm": 0.61, "colour_CIELAB": {"L*": 83, "a*": -2, "b*": 16, "C*": 16}, "sunlight_absorbed_by_an_opaque_piece_percent": 39, "daylight_through_a_10_nm_film_percent": 37, "width_of_hyperbolic_range_eV": 0.2, "absorption_of_a_small_sphere_in_water_um2_per_um3": {"400 to 700 nm": 32, "700 to 1350 nm": 6.8}, "mean_interband_ε2_from_800_to_2500_nm": 19}, "structure": {"cell": {"a": 4.577, "c": 22.016}, "sites": [["Li", "6c", 0, 0, 0.1209], ["Li", "6c", 0, 0, 0.2417], ["Li", "6c", 0, 0, 0.3712], ["Au", "3a", 0, 0, 0], ["Sn", "3b", 0, 0, 0.5]], "relaxed_in": "r²SCAN", "starting_structure": "a calculated one from the Alexandria database"}, "ground_state": {"method": "r²SCAN", "program": "dft", "energy_above_hull_meV_per_atom": 12, "magnetic_order": "none"}, "notes_on_the_results": {"notes": ["The free electrons' plasma energy is 4.35 eV (4.9 across c and 3.0 along c). The plasmon is given for light polarised across c, where the crystal conducts best. That polarisation's ε₁ first rises through zero at 2.88 eV, but with an ε₂ of 3.2 that is too damped to count as a plasmon. With such a loss a zero counts only if its width is under a fifth of its energy, and this one's width is 0.64 eV. The lowest zero that is sharp, or has little loss, is the plasmon at 10.31 eV.", "Up to 8 eV, the mean ε₂ of the transitions between bands has local peaks of 27 at 1.6 eV and 13 at 3.6 eV. For light polarised across c, the ε₂ of the transitions between bands is already over 1 at 0.3 eV, the lowest energy that is looked at, so no onset is given. A clear window, in which it stays under 1 just above the plasmon, is looked for only where the plasmon lies under 5 eV.", "At 633 nm, depending on the polarisation, it reflects 63% across c and 70% along c, a contrast of 6 points by the unrounded values.", "Between 0.5 and 5 eV, a small sphere of it in water absorbs with its most prominent peak at 2.72 eV, where its cross-section for each volume is 51 μm² per μm³ and ε is −1.6 + 3.8i for the polarisation that absorbs most. By 5 eV that cross-section has risen further, to 108. The sphere's plasmon needs ε₁ near −3.5 and a small ε₂.", "From 0.79 eV to 0.99 eV the crystal is hyperbolic: ε₁ is negative for one polarisation and positive for another, and in both larger in size than ε₂. The loss matters least at 0.88 eV, where ε is −35 + 16i across c and 19 + 16i along c. Its lower end is set by the positive ε₁, and just beyond it ε is 14 + 14i along c. Its upper end is set by the positive ε₁, and just beyond it ε is 21 + 22i along c."]}, "run_times": {"this_property": ["r²SCAN single point with independent-particle optics (8 atoms, 500 k-points, 68 bands, k·p interpolation between the k-points): 48 s on 4 vCPUs (Intel Xeon)."]}}